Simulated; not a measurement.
{"formula": "Sc2GeP", "space_group": "Cmcm", "property": "optical response and colour of a metal", "method": {"name": "r²SCAN", "program": "dft", "known_error": "In our tests on 21 metals, its reflectance near 633 nm missed the measured one by 4 percentage points in the median, but by 19 to 28 in copper, TiN and AuAl₂, and in an earlier test by 38 in VN."}, "notes": ["The spectrum is that of independent particles, without local fields or spin–orbit coupling. The free electrons' damping isn't calculated, but taken as 0.1 eV. The transitions between bands are smeared by 0.1 eV, and their lifetimes, which would smooth peaks and dips, are left out.", "A reflectance is a flat surface's at normal incidence, and the colour is that of its mirror reflection in daylight. They and ε are means over polarisations. The film is free-standing and has that mean ε, and the sunlight is AM1.5G. The sphere is far smaller than the wavelength, and a value for a range is a mean over photon energy.", "The lowest plasmon is taken as the first energy at which ε₁ rises through zero with an ε₂ under 2, or under 5 if that zero is sharp. The strongest peak of energy loss can lie far higher. Over 8 eV ε₁ often grazes zero, so the plasmon can be many eV wide, and another zero could have counted. Its energy hasn't been tested against measurement."], "values": {"unscreened_plasma_energy_of_free_electrons_eV": 3.01, "least_unscreened_plasma_energy_over_polarisations_eV": 2.38, "polarisation_of_plasmon_and_onset": "along c", "lowest_plasmon_eV": 17.02, "interband_onset_eV": null, "reflectance_percent": {"450 nm": 43, "550 nm": 44, "633 nm": 42, "650 nm": 42}, "permittivity_at_633_nm": {"ε1": 9.4, "ε2": 14}, "interband_ε2": {"0.5 eV": 21, "0.75 eV": 17, "1 eV": 13, "1.25 eV": 13, "1.5 eV": 14, "2 eV": 14, "3 eV": 13, "5 eV": 9.3}, "colour_CIELAB": {"L*": 72, "a*": -3, "b*": 1, "C*": 3}, "sunlight_absorbed_by_an_opaque_piece_percent": 56, "daylight_through_a_10_nm_film_percent": 29, "width_of_hyperbolic_range_eV": 0.0, "absorption_of_a_small_sphere_in_water_um2_per_um3": {"400 to 700 nm": 12, "700 to 1350 nm": 6.0}, "mean_interband_ε2_from_800_to_2500_nm": 15}, "structure": {"cell": {"a": 3.905, "b": 20.785, "c": 3.756}, "sites": [["Sc", "4c", 0, 0.0658, 0.25], ["Sc", "4c", 0, 0.3125, 0.25], ["Ge", "4c", 0, 0.4556, 0.25], ["P", "4c", 0, 0.1877, 0.25]], "relaxed_in": "r²SCAN", "starting_structure": "a calculated one from the Alexandria database"}, "ground_state": {"method": "r²SCAN", "program": "dft", "energy_above_hull_meV_per_atom": 5, "magnetic_order": "none"}, "notes_on_the_results": {"notes": ["The free electrons' plasma energy is 3.01 eV (2.4 along a, 2.5 along b and 3.9 along c). The plasmon is given for light polarised along c, where the crystal conducts best. That polarisation's ε₁ first rises through zero at 0.94 eV, but with an ε₂ of 12 that is too damped to count as a plasmon. The lowest zero that is sharp, or has little loss, is the plasmon at 17.02 eV.", "Up to 8 eV, the mean ε₂ of the transitions between bands has a local peak of 16 at 2.4 eV. For light polarised along c, the ε₂ of the transitions between bands is already over 1 at 0.3 eV, the lowest energy that is looked at, so no onset is given. A clear window, in which it stays under 1 just above the plasmon, is looked for only where the plasmon lies under 5 eV.", "At 633 nm, depending on the polarisation, it reflects 41% along a, 47% along b and 37% along c, a contrast of 10 points.", "The absorption of a small sphere of it in water has no strong, clear peak between 0.5 and 5 eV, but rises to 53 μm² per μm³ by 5 eV. The sphere's plasmon needs ε₁ near −3.5 and a small ε₂.", "From 4.26 eV to 4.89 eV, ε₁ is negative for one polarisation and positive for another, and that is the widest of several such stretches. But to count as hyperbolic it has to be larger in size than ε₂ in both, and no such range is 0.05 eV wide. Within that stretch it comes nearest at 4.56 eV, where ε is 0.11 + 10i along a, 1.2 + 9.7i along b and −1.4 + 9.5i along c."]}, "run_times": {"this_property": ["r²SCAN single point with independent-particle optics (8 atoms, 480 k-points, 65 empty bands): 14 min on 4 vCPUs (AMD EPYC)."]}}